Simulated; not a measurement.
{"formula": "La2Pd3PtP4", "space_group": "P-4m2", "property": "optical response and colour of a metal", "method": {"name": "r²SCAN", "program": "dft", "known_error": "In our tests on 21 metals, its reflectance near 633 nm missed the measured one by 4 percentage points in the median, but by 19 to 28 in copper, TiN and AuAl₂, and in an earlier test by 38 in VN."}, "notes": ["The spectrum is that of independent particles, without local fields or spin–orbit coupling. The free electrons' damping isn't calculated, but taken as 0.1 eV. The transitions between bands are smeared by 0.1 eV, and their lifetimes, which would smooth peaks and dips, are left out.", "A reflectance is a flat surface's at normal incidence, and the colour is that of its mirror reflection in daylight. They and ε are means over polarisations. The film is free-standing and has that mean ε, and the sunlight is AM1.5G. The sphere is far smaller than the wavelength, and a value for a range is a mean over photon energy.", "r²SCAN misplaces the f levels of La, so the transitions from or to them are unreliable.", "The lowest plasmon is taken as the first energy at which ε₁ rises through zero with an ε₂ under 2, or under 5 if that zero is sharp. The strongest peak of energy loss can lie far higher. Over 8 eV ε₁ often grazes zero, so the plasmon can be many eV wide, and another zero could have counted. Its energy hasn't been tested against measurement."], "values": {"unscreened_plasma_energy_of_free_electrons_eV": 3.85, "least_unscreened_plasma_energy_over_polarisations_eV": 2.65, "polarisation_of_plasmon_and_onset": "across c", "lowest_plasmon_eV": 16.34, "interband_onset_eV": null, "reflectance_percent": {"450 nm": 42, "550 nm": 43, "633 nm": 43, "650 nm": 43}, "permittivity_at_633_nm": {"ε1": 3.1, "ε2": 13}, "interband_ε2": {"0.5 eV": 53, "0.75 eV": 44, "1 eV": 35, "1.25 eV": 18, "1.5 eV": 12, "2 eV": 13, "3 eV": 12, "5 eV": 7.7}, "colour_CIELAB": {"L*": 72, "a*": -2, "b*": 1, "C*": 2}, "sunlight_absorbed_by_an_opaque_piece_percent": 47, "daylight_through_a_10_nm_film_percent": 32, "width_of_hyperbolic_range_eV": 0.0, "absorption_of_a_small_sphere_in_water_um2_per_um3": {"400 to 700 nm": 17, "700 to 1350 nm": 8.1}, "mean_interband_ε2_from_800_to_2500_nm": 32}, "structure": {"cell": {"a": 4.353, "c": 9.516}, "sites": [["La", "2g", 0, 0.5, 0.2551], ["Pd", "1a", 0, 0, 0], ["Pd", "2g", 0, 0.5, 0.6137], ["Pt", "1b", 0.5, 0.5, 0], ["P", "1c", 0.5, 0.5, 0.5], ["P", "1d", 0, 0, 0.5], ["P", "2g", 0, 0.5, 0.8697]], "relaxed_in": "r²SCAN", "starting_structure": "a calculated one from the Alexandria database"}, "ground_state": {"method": "r²SCAN", "program": "dft", "energy_above_hull_meV_per_atom": 101, "magnetic_order": "none"}, "notes_on_the_results": {"notes": ["The free electrons' plasma energy is 3.85 eV (4.3 across c and 2.6 along c). The plasmon is given for light polarised across c, where the crystal conducts best. That polarisation's ε₁ first rises through zero at 1.73 eV, but with an ε₂ of 13 that is too damped to count as a plasmon. The lowest zero that is sharp, or has little loss, is the plasmon at 16.34 eV.", "For light polarised across c, the ε₂ of the transitions between bands is already over 1 at 0.3 eV, the lowest energy that is looked at, so no onset is given. A clear window, in which it stays under 1 just above the plasmon, is looked for only where the plasmon lies under 5 eV.", "At 633 nm, depending on the polarisation, it reflects 41% across c and 45% along c, a contrast of 4 points.", "The absorption of a small sphere of it in water has no strong, clear peak between 0.5 and 5 eV, but rises to 51 μm² per μm³ by 5 eV. The sphere's plasmon needs ε₁ near −3.5 and a small ε₂.", "From 0.41 eV to 0.94 eV, ε₁ is negative for one polarisation and positive for another, and that is the widest of several such stretches. But to count as hyperbolic it has to be larger in size than ε₂ in both, and no such range is 0.05 eV wide. Within that stretch it comes nearest at 0.59 eV, where ε is −30 + 70i across c and 16 + 49i along c."]}, "run_times": {"this_property": ["r²SCAN single point with independent-particle optics (10 atoms, 384 k-points, 192-point k-mesh for the optics, 156 bands, k·p interpolation between the k-points): 96 s on 4 vCPUs (AMD EPYC)."]}}